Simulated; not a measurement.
{"formula": "SrNiPdGa", "space_group": "R3m", "property": "plasma frequency and Fermi velocity", "method": {"name": "r²SCAN", "program": "The DFT code and BoltzTraP2 26.3.1", "known_error": "In our tests on 28 metals, its plasma frequencies missed the measured ones by 13% in the median and were mostly too high, most of all in the magnets Fe and FeSn, at 1.7 and 2.6 times the measured."}, "notes": ["BoltzTraP2 interpolated the bands from 5975 irreducible k-points. The sums over the Fermi surface are at 300 K, without spin–orbit coupling. The plasma frequency is Drude's, unscreened. All electrons are taken to have one mean free path λ, which isn't calculated. Correlations that make electrons heavier are left out."], "values": {"plasma_frequency_eV": 5.24, "rms_fermi_velocity_1e5_m_per_s": 6.48, "resistivity_times_mean_free_path_1e-16_ohm_m2": 12.1, "lowest_plasma_frequency_eV": 2.22, "highest_plasma_frequency_eV": 6.22, "resistivity_times_mean_free_path_along_best_axis_1e-16_ohm_m2": 8.77, "resistivity_times_mean_free_path_along_worst_axis_1e-16_ohm_m2": 52.7}, "structure": {"cell": {"a": 4.264, "c": 15.875}, "sites": [["Sr", "3a", 0, 0, 0], ["Ni", "3a", 0, 0, 0.1895], ["Pd", "3a", 0, 0, 0.806], ["Ga", "3a", 0, 0, 0.5063]], "relaxed_in": "r²SCAN", "starting_structure": "a calculated one from the Alexandria database"}, "ground_state": {"method": "r²SCAN", "program": "dft", "energy_above_hull_meV_per_atom": 55, "magnetic_order": "none"}, "notes_on_the_results": {"notes": ["The plasma frequency is 6.22 eV in the ab plane and 2.22 along c, with a root mean square of 5.24. On their own k-mesh, these sums have 0.52 states per eV and atom at the Fermi level.", "The resistivity times λ is 8.77 × 10⁻¹⁶ Ω m² in the ab plane and 52.7 along c, with a harmonic mean of 12.1."]}, "run_times": {"this_property": ["r²SCAN single point with band energies, 6 runs (4 atoms, 675 k-points): from 17 s (bands at 133 k-points) to 27 s (bands at 320 k-points) on 4 vCPUs (AMD EPYC), summing to 2.4 min.", "r²SCAN single point with band energies, 5 runs (4 atoms, 675 k-points): from 13 s (bands at 786 k-points) to 23 s (bands at 1,992 k-points) on 16 vCPUs (AMD EPYC), summing to 88 s.", "BoltzTraP2, band interpolation and Boltzmann transport, 4 runs (4 atoms, 3 bands): from 7 s (133 irreducible k-points) to 21 s (1,887 irreducible k-points) on 4 vCPUs (Intel Xeon), summing to 43 s.", "BoltzTraP2, band interpolation and Boltzmann transport (4 atoms, 3 bands, 5,975 irreducible k-points): 3.5 min on 32 vCPUs (AMD EPYC).", "Together these used 2.4 vCPU-hours."]}}